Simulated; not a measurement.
{"fragment": "Cl", "formula": "Cl", "covered_by": "Si*, 26 in the cell, or 16.6 a nm²", "face": "CoSi(100)", "about": "Part of a network of reactions for the thermal atomic layer deposition of CoSi on itself. The slab was cut from the crystal at rev-vdW-DF2's lattice (a = 4.419 Å), and is 7.5 Å thick, with its lowest 50% of atoms held and Co and Si outermost. In rev-vdW-DF2 it had the lowest surface energy, by only 1 to 3%, of 29 endings of 6 low-index faces that aren't polar, each in its smallest cell, at chemical potentials midway between those of the film's equilibria with its two neighbouring solids. In rev-vdW-DF2's tests of this slab with Cl, CO and an adatom, a finer k-mesh than the energies' moved an energy of adsorption by up to 0.008 eV (0.5%), a wider cell (where the site was the same) by 0.005 eV (0.3%), and more held layers by 0.01 eV (0.7%), where the percentages are of those energies' mean size. The clean slab has no moment in rev-vdW-DF2, but r²SCAN+rVV10 has a magnetic state that is 20 meV an atom lower, which isn't used.", "method": "Plane-wave PAW DFT in our DFT code. rev-vdW-DF2 made the structures and vibrations, from starts that learned potentials proposed, and r²SCAN+rVV10, optB88-vdW and RPBE are single points on those structures. optB88-vdW is close kin to rev-vdW-DF2, so their agreement shows little. RPBE has no dispersion, so it binds large fragments too weakly, to the slab and to each other. A star marks what is adsorbed. Energies are electronic, with no zero-point energy unless they say so. PET-MAD ran with D3 dispersion. The slab is Co64Si64, with its lowest 64 atoms held, in a cell of 1.56 nm² by 27.5 Å, with a dipole correction. Its k-mesh is 2×2 shifted for structures and 2×2 shifted for energies, which are extrapolated from a Gaussian smearing of 0.2 eV. Each energy had a search for lower electronic states. rev-vdW-DF2's also tested for a magnet, and the other methods have spin only where it found one. In a bond or a structure the slab's atoms are marked (s) and the layer's (l), and z is from the slab's highest atom under the layer alone. Atoms count as bonded within 1.22 times the sum of their covalent radii plus 0.1 Å, and hollows of different stacking aren't told apart. Wavenumbers are with the slab held still, so by the reduced mass the stretch of a bond to one of its atoms is too low, by up to about half where that atom is much the lighter. The layer is held still too, so the stretch of a heavy atom's bond to one of its light atoms can be several times too low. The layer serves as the surface. Its atoms stay near their places in the lowest arrangement found in which all touch the slab, and none of the slab's moves by over about 1.8 Å. Each energy is taken against that layer alone. Whatever the equation names is added to the whole layer. Whether such a layer would form, or last at a process's temperature, isn't tested here.", "the_layer_alone_in_rev-vdW-DF2": {"copies_by_their_bonds": {"Si to 1 Co and 1 Si": 10, "Si to 1 Co": 5, "Si to 2 Co and 2 Si": 4, "Si to 2 Co and 3 Si": 4, "Si to 1 Si": 2, "Si to 2 Co and 1 Si": 1}, "contacts_of_bonding_length_between_copies": {"Si–Si": 47}}, "known_errors": ["Against 9 binding energies of H, O and small molecules on Ru, Rh and Ir, derived from measurements, the mean absolute error was 0.33 eV (29% of the mean size) in rev-vdW-DF2, 0.49 (43%) in r²SCAN+rVV10, 0.33 (29%) in optB88-vdW and 0.29 (25%) in RPBE. In rev-vdW-DF2, all of them were too strong. RPBE's error is mostly that of NH₃ and two alkanes, which it binds too weakly or not at all. In rev-vdW-DF2, 7 differences between them of over 0.2 eV (0.61 on average) were 25% off, and 100% had the right sign. So rev-vdW-DF2 missed our pass mark (0.2 eV and 25%, with differences under 50% off and 85% right in sign). Trends between faces are barely tested. No measured case had a halogen, a precursor or a large ligand, or was on Mo or a compound.", "That check is of clean faces. Among spectators only two values were checked, water's binding among O on Ru and CO's barrier to burning among O on Rh (with 0.44 of a layer, against the measured 0.5), and the mean absolute error was 0.18 eV (20% of the mean size) in rev-vdW-DF2, 0.33 (37%) in r²SCAN+rVV10, 0.18 (21%) in optB88-vdW and 0.27 (30%) in RPBE. These are too few for a pass.", "A lower arrangement may exist. A fragment that is no step's reactant has seldom had such a start.", "Of 161 random states and tops on covered faces, a search twice as long from another seed found one lower by over 0.1 eV for 29 (18%), by 1.12 eV at most, and only a higher one for 25. It found one for 1 of the 2 that had none.", "In 14 random cases with no spin in the narrower cells, VASP's r²SCAN+rVV10 gave the saddles' heights over their two ends within 0.008 eV of this program's on average (1.0% of their mean size), and 0.04 eV at worst."], "search": "The learned potential PET-MAD relaxed 32 starts. Another learned potential relaxed the lowest again, with more starts. DFT relaxed 2 of the proposed structures.", "reaction": "Cl(g) → Cl*", "its_energy_eV": {"covered": {"r²SCAN+rVV10": -4.31, "optB88-vdW": -4.65, "RPBE": -3.94, "signs": "agree"}, "clean": {"rev-vdW-DF2": -3.45, "r²SCAN+rVV10": -3.55, "optB88-vdW": -3.41, "RPBE": -3.01}}, "rise_from_the_clean_face_eV": {"rev-vdW-DF2": -0.92, "r²SCAN+rVV10": -0.77, "optB88-vdW": -1.24, "RPBE": -0.93, "range": "0.47 eV, 49% of their mean size (0.47 eV without RPBE)", "signs": "agree"}, "in_rev-vdW-DF2": {"bonded": "Cl to 1 Si", "bonded_on_the_clean_face": "Cl to 1 Co and 1 Si", "bonds_to_the_slab_Å": {"Cl1–Si(l)": [2.09]}, "bader_charge_e": -0.74, "work_function_eV": {"the_layer_alone": 4.47, "with_it": 4.83}, "structure_Å": "Cl1 0.00 0.00 4.71; Si(l) -0.69 -0.46 2.79"}, "notes": ["Some of the clean face's values are from a cell of another width."], "doubts": ["Some of these results are doubtful; see the notes after them."], "notes_on_the_results": {"doubts": ["Cl* moves distant atoms of the slab or the layer by up to 1.42 Å, so its energy may include a change of the face itself."]}, "run_times": ["a search for a fragment's layers with the learned potential PET-MAD (160 atoms): 7,965 s on 16 vCPUs (AMD EPYC).", "anneals by molecular dynamics, and relaxations with a learned potential, and not DFT (154 atoms): 121 s on one shared H100.", "relaxations with a learned potential, and not DFT, 2 runs (154 to 155 atoms): 2 to 7 s each on one shared H100.", "rev-vdW-DF2 relaxation of a slab in our DFT code, 7 runs (154 to 155 atoms): 134 to 394 s each on 16 vCPUs (AMD EPYC, Intel Xeon).", "rev-vdW-DF2 single point on a slab in our DFT code, with a search for lower electronic states, 4 runs (154 to 155 atoms): 57 to 1,450 s each on 16 vCPUs (AMD EPYC, Intel Xeon).", "a search for a fragment's poses with the learned potential PET-MAD (155 atoms): 231 s on 16 vCPUs (AMD EPYC).", "r²SCAN+rVV10 single point on a slab in our DFT code, with a search for lower electronic states, 2 runs (154 to 155 atoms): 372 to 374 s each on 16 vCPUs (AMD EPYC).", "optB88-vdW single point on a slab in our DFT code, with a search for lower electronic states, 2 runs (154 to 155 atoms): 82 to 198 s each on 16 vCPUs (Intel Xeon).", "RPBE single point on a slab in our DFT code, with a search for lower electronic states, 2 runs (154 to 155 atoms): 87 to 97 s each on 16 vCPUs (Intel Xeon).", "rev-vdW-DF2 force constants of an adsorbate by finite differences in our DFT code (155 atoms): 180 s on 16 vCPUs (AMD EPYC)."]}